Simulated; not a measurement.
{"formula": "ZrCoAl", "space_group": "P-62m", "property": "optical response and colour of a metal", "method": {"name": "r²SCAN", "program": "dft", "known_error": "In our tests on 21 metals, its reflectance near 633 nm missed the measured one by 4 percentage points in the median, but by 19 to 28 in copper, TiN and AuAl₂, and in an earlier test by 38 in VN."}, "notes": ["The spectrum is that of independent particles, without local fields or spin–orbit coupling. The free electrons' damping isn't calculated, but taken as 0.1 eV. The transitions between bands are smeared by 0.1 eV, and their lifetimes, which would smooth peaks and dips, are left out.", "A reflectance is a flat surface's at normal incidence, and the colour is that of its mirror reflection in daylight. They and ε are means over polarisations. The film is free-standing and has that mean ε, and the sunlight is AM1.5G. The sphere is far smaller than the wavelength, and a value for a range is a mean over photon energy.", "These are the figures of the magnetic order that is given, and can change much with that order. The plasma energy and colour can be far off if the moments are false. Its magnetic order, with its orbitals, has less symmetry than the structure, and so adds to any difference between polarisations. Domains, or warmth, would average that part out.", "The lowest plasmon is taken as the first energy at which ε₁ rises through zero with an ε₂ under 2, or under 5 if that zero is sharp. The strongest peak of energy loss can lie far higher. Over 8 eV ε₁ often grazes zero, so the plasmon can be many eV wide, and another zero could have counted. Its energy hasn't been tested against measurement.", "The remaining notes are on the crystal's structure and ground state.", "r²SCAN puts the magnetic metals Cr, Fe and Co too low in energy beside many of their compounds, so one that has been made can seem unstable, most of all where that element is among its competing phases.", "r²SCAN can give a metal moments that are too large, or that the real one lacks, and can choose the wrong order."], "caution": "The crystal's structure or ground state is in some doubt; see the notes after the results.", "structure": {"cell": {"a": 7.038, "c": 3.304}, "sites": [["Zr", "3f", 0.407, 0, 0], ["Co", "1a", 0, 0, 0], ["Co", "2d", "1/3", "2/3", 0.5], ["Al", "3g", 0.7452, 0, 0.5]], "relaxed_in": "r²SCAN", "starting_structure": "a calculated one from the Open Quantum Materials Database"}, "values": {"unscreened_plasma_energy_of_free_electrons_eV": 2.48, "least_unscreened_plasma_energy_over_polarisations_eV": 2.05, "polarisation_of_plasmon_and_onset": "along c", "lowest_plasmon_eV": 16.73, "interband_onset_eV": null, "reflectance_percent": {"450 nm": 54, "550 nm": 59, "633 nm": 59, "650 nm": 59}, "permittivity_at_633_nm": {"ε1": 7.2, "ε2": 33}, "interband_ε2": {"0.5 eV": 31, "0.75 eV": 26, "1 eV": 22, "1.25 eV": 28, "1.5 eV": 29, "2 eV": 32, "3 eV": 19, "5 eV": 7.7}, "colour_CIELAB": {"L*": 81, "a*": 0, "b*": 4, "C*": 4}, "sunlight_absorbed_by_an_opaque_piece_percent": 44, "daylight_through_a_10_nm_film_percent": 15, "width_of_hyperbolic_range_eV": 0.0, "absorption_of_a_small_sphere_in_water_um2_per_um3": {"400 to 700 nm": 11, "700 to 1350 nm": 3.1}, "mean_interband_ε2_from_800_to_2500_nm": 26}, "ground_state": {"method": "r²SCAN", "program": "dft", "energy_above_hull_meV_per_atom": 9, "magnetic_order": "ferrimagnetic", "kind_of_order_is_decided_in_this_method": false}, "notes_on_the_results": {"notes": ["The free electrons' plasma energy is 2.48 eV (2.1 across c and 3.2 along c). The plasmon is given for light polarised along c, where the crystal conducts best. That polarisation's ε₁ first rises through zero at 0.55 eV, but with an ε₂ of 19 that is too damped to count as a plasmon. The lowest zero that is sharp, or has little loss, is the plasmon at 16.73 eV.", "Up to 8 eV, the mean ε₂ of the transitions between bands has a local peak of 34 at 1.8 eV. For light polarised along c, the ε₂ of the transitions between bands is already over 1 at 0.3 eV, the lowest energy that is looked at, so no onset is given. A clear window, in which it stays under 1 just above the plasmon, is looked for only where the plasmon lies under 5 eV.", "At 633 nm, depending on the polarisation, it reflects 58% across c and 60% along c, a contrast of 2 points.", "The absorption of a small sphere of it in water has no strong, clear peak between 0.5 and 5 eV, but rises to 66 μm² per μm³ by 5 eV. The sphere's plasmon needs ε₁ near −3.5 and a small ε₂.", "From 2.29 eV to 3.15 eV, ε₁ is negative for one polarisation and positive for another, and that is the widest of several such stretches. But to count as hyperbolic it has to be larger in size than ε₂ in both, and no such range is 0.05 eV wide. Within that stretch it comes nearest at 2.56 eV, where ε is −3.3 + 21i across c and 4.9 + 20i along c.", "The remaining notes are on the crystal's structure and ground state.", "The magnetic order is undecided, since most of the net moment is that of Co spins, alone or in chains or layers, on which the other spins' couplings largely cancel, and no order was obtained that differs only in that these alternate."]}, "run_times": {"this_property": ["r²SCAN single point with independent-particle optics (9 atoms, 720 k-points, 124 bands, k·p interpolation between the k-points, spin-polarised): 64 s on 16 vCPUs (AMD EPYC)."]}}